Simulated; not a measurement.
{"material": "WSSe on MoO₃", "family": "stacked monolayers of unlike semiconductors", "design": {"first": "MoO3", "second": "WSSe"}, "what": "The band offsets of one monolayer on another. The barrier for an electron is the second sheet's conduction edge less the first's, and for a hole the first's valence edge less the second's. Where a sheet's two faces are of different elements, the one named last faces the other sheet. A polar sheet's free structure may be given either way up. No sheet's stability was tested. Structures are Cartesian, in Å.", "method": "The programs are VASP 6.6.1 (our patched build r9) and our DFT code, both without spin polarisation. Each free sheet is relaxed in r²SCAN+rVV10 in VASP, within its structure type, after a rough relaxation in PBEsol. Its band edges against the vacuum are from HSE06 in VASP, plus a shift by spin–orbit coupling. Its r²SCAN edges, which are given for comparison, are also VASP's, without the coupling. For MoO₃, the spin–orbit shift is from r²SCAN in VASP. For WSSe, the spin–orbit shift is from r²SCAN in VASP. The rise in the vacuum level across WSSe is from HSE06 in VASP, without the coupling. A slightly strained common cell gives the spacing, the binding and the dipole that joining makes, which is added to the offsets. The stack is relaxed in r²SCAN+rVV10 in VASP, with no dipole correction, and then in our DFT code, with a dipole correction, to forces of 0.03 eV/Å. Its binding and dipole are from single points in r²SCAN+rVV10 in our DFT code, with a dipole correction and without spin–orbit coupling. The common cell stands for a twisted or incommensurate stack, on which the spacing and binding depend. The sheets' mixing of states and screening of each other are left out, as are excitons, and an alloy is one ordered cell. The check against measurements used only VASP, with spin–orbit shifts from r²SCAN, so the steps in our DFT code are untested against measurement.", "check_against_measurements": {"summary": "No barrier for electrons was scored against a measurement in this family. Five between dichalcogenides of Mo, W or Pt were missed by 0.07 eV on average (Baranowski 2017, Li 2021, Catanzaro 2023, Zhao 2024, Zhang 2025). The one that was found for another sheet, from MoS₂ into BN, is converted from two measurements for holes that disagree (Xing 2020, Huberich 2026), and the calculation is 1.3 eV under their mean. The barrier for holes failed its check, mostly through doubtful measurements that it missed by up to 2.8 eV, as from WSe₂ into SnS₂ (Zribi 2019). It was 0.4 to 0.5 eV too small into BN from three dichalcogenides (Ulstrup 2019, Sushko 2020, Magorrian 2022), and 0.4 too large from MoSe₂ into PbI₂ (Xiao 2020). From WS₂ into GaS it is 0.97 eV, against 0.58 for stoichiometric GaS and 0.92 for a sulphur-poor film (Lu 2021). The least change below is a guess from those misses. No binding energy was checked.", "properties": {"barrier for electrons": {"bar": "unchecked", "least_change_taken_as_resolved": "0.6 eV"}}, "failed": {"barrier for holes": "an error in a change of 1.12 eV, against a bar of 0.35 and 1.07 for predicting no change, mostly through three doubtful measurements among nine"}}, "caution": "Some of these results are doubtful; see the notes after them.", "first": {"name": "MoO3", "formula": "MoO3", "structure_type": "a double layer of distorted octahedra, as in α-MoO₃", "edges_against_the_facing_vacuum_eV": {"r2SCAN": {"valence": -8.872, "conduction": -6.752}, "HSE06": {"valence": -9.577, "conduction": -6.537}, "HSE06_with_spin_orbit_shift": {"valence": -9.576, "conduction": -6.539}}, "edges_in_this_cell's_zone": ["1.18 Å⁻¹ from Γ", "Γ"], "gap_eV": 3.037, "least_direct_gap_eV": 4.009, "vacuum_rise_from_far_to_facing_side_eV": 0.0, "before_relaxing": {"symbols": ["Mo", "O", "Mo", "O", "O", "O", "O", "O"], "cell": [[3.697, 0.0, 0.0], [0.0, 3.962, 0.0], [0.0, 0.0, 20.131664]], "positions": [[2.77275, 0.33677, 8.661814], [0.92425, 0.007528, 9.180178], [0.92425, 3.62523, 11.46985], [2.77275, 2.064598, 8.844766], [2.77275, 3.954472, 10.951486], [2.77275, 0.137878, 7.0], [0.92425, 1.897402, 11.286898], [0.92425, 3.824122, 13.131664]]}, "relaxed": {"symbols": ["Mo", "O", "Mo", "O", "O", "O", "O", "O"], "cell": [[3.667456, 0.0, 0.0], [0.0, 3.869042, 0.0], [0.0, 0.0, 20.28206]], "positions": [[2.750592, 0.274775, 8.664203], [0.916864, -0.008938, 9.208297], [0.916864, 3.594267, 11.617857], [2.750592, 2.016158, 8.907347], [2.750592, 3.877981, 11.073763], [2.750592, 0.137894, 7.0], [0.916864, 1.852884, 11.374713], [0.916864, 3.731148, 13.28206]]}}, "second": {"name": "WSSe", "formula": "WSeS", "structure_type": "trigonal prisms, like MoS₂", "edges_against_the_facing_vacuum_eV": {"r2SCAN": {"valence": -5.272, "conduction": -3.432}, "HSE06": {"valence": -5.459, "conduction": -3.272}, "HSE06_with_spin_orbit_shift": {"valence": -5.229, "conduction": -3.325}}, "edges_in_this_cell's_zone": ["K", "K"], "gap_eV": 1.904, "least_direct_gap_eV": 1.904, "vacuum_rise_from_far_to_facing_side_eV": -0.709, "before_relaxing": {"symbols": ["S", "W", "Se"], "cell": [[3.1702, 0.0, 0.0], [-1.5851, 2.745474, 0.0], [0.0, 0.0, 17.387262]], "positions": [[0.0, 1.830316, 7.0], [0.0, 0.0, 8.583144], [0.0, 1.830316, 10.387262]]}, "relaxed": {"symbols": ["S", "W", "Se"], "cell": [[3.237731, 0.0, 0.0], [-1.618866, 2.803957, 0.0], [0.0, 0.0, 17.230382]], "positions": [[-0.0, 1.869305, 7.0], [-0.0, 0.0, 8.529773], [-0.0, 1.869305, 10.230382]]}}, "alignment": null, "barriers_from_first_into_second_eV": null, "stack": {"principal_strains": [[0.0147, -0.0115], [0.0119, -0.0141]], "spacing_A": 2.963, "rigid_binding_meV_per_A2": 13.79, "rise_of_second_sheet_by_the_dipole_eV": null, "before_relaxing": {"symbols": ["Mo", "O", "Mo", "O", "O", "O", "O", "O", "Mo", "O", "Mo", "O", "O", "O", "O", "O", "Mo", "O", "Mo", "O", "O", "O", "O", "O", "Mo", "O", "Mo", "O", "O", "O", "O", "O", "Mo", "O", "Mo", "O", "O", "O", "O", "O", "Mo", "O", "Mo", "O", "O", "O", "O", "O", "Mo", "O", "Mo", "O", "O", "O", "O", "O", "S", "W", "Se", "S", "W", "Se", "S", "W", "Se", "S", "W", "Se", "S", "W", "Se", "S", "W", "Se", "S", "W", "Se", "S", "W", "Se", "S", "W", "Se", "S", "W", "Se", "S", "W", "Se"], "cell": [[8.564709, 0.0, 0.0], [0.913817, 11.63248, 0.0], [0.0, 0.0, 26.500442]], "positions": [[3.591806, 7.360005, 8.664203], [4.074528, 9.143645, 9.208297], [7.371341, 7.596041, 11.617857], [5.185113, 6.612068, 8.907347], [6.888619, 5.812401, 11.073763], [3.466565, 7.418796, 7.0], [5.778033, 8.343978, 11.374713], [7.496582, 7.537249, 13.28206], [7.13185, 5.698222, 8.664203], [7.614573, 7.481862, 9.208297], [2.346676, 5.934258, 11.617857], [8.725158, 4.950285, 8.907347], [1.863955, 4.150618, 11.073763], [7.006609, 5.757013, 7.0], [0.753369, 6.682195, 11.374713], [2.471917, 5.875466, 13.28206], [2.107186, 4.036439, 8.664203], [2.589908, 5.820079, 9.208297], [5.88672, 4.272475, 11.617857], [3.700493, 3.288502, 8.907347], [5.403999, 2.488835, 11.073763], [1.981944, 4.095231, 7.0], [4.293413, 5.020412, 11.374713], [6.011962, 4.213684, 13.28206], [5.64723, 2.374656, 8.664203], [6.129952, 4.158296, 9.208297], [0.862055, 2.610692, 11.617857], [7.240537, 1.626719, 8.907347], [0.379334, 0.827052, 11.073763], [5.521988, 2.433448, 7.0], [7.833457, 3.358629, 11.374713], [0.987297, 2.551901, 13.28206], [0.622565, 0.712873, 8.664203], [1.105287, 2.496513, 9.208297], [4.4021, 0.948909, 11.617857], [3.12969, 11.597416, 8.907347], [4.833196, 10.797749, 11.073763], [0.497324, 0.771665, 7.0], [2.808792, 1.696847, 11.374713], [4.527341, 0.890118, 13.28206], [5.076427, 10.683571, 8.664203], [4.645332, 0.83473, 9.208297], [8.855961, 10.919606, 11.617857], [6.669734, 9.935633, 8.907347], [8.37324, 9.135966, 11.073763], [4.951185, 10.742362, 7.0], [6.348837, 0.035064, 11.374713], [8.981203, 10.860815, 13.28206], [8.616471, 9.021788, 8.664203], [9.099193, 10.805427, 9.208297], [3.831296, 9.257824, 11.617857], [1.645069, 8.27385, 8.907347], [3.348575, 7.474183, 11.073763], [8.491229, 9.080579, 7.0], [2.237989, 10.005761, 11.374713], [3.956538, 9.199032, 13.28206], [6.629017, 7.924986, 19.500442], [7.286548, 9.687484, 17.970669], [6.629017, 7.924986, 16.27006], [7.158404, 4.752492, 19.500442], [7.815935, 6.514989, 17.970669], [7.158404, 4.752492, 16.27006], [7.687791, 1.579997, 19.500442], [8.345322, 3.342495, 17.970669], [7.687791, 1.579997, 16.27006], [3.597652, 8.982485, 19.500442], [4.255183, 10.744982, 17.970669], [3.597652, 8.982485, 16.27006], [4.127039, 5.80999, 19.500442], [4.78457, 7.572487, 17.970669], [4.127039, 5.80999, 16.27006], [4.656426, 2.637496, 19.500442], [5.313957, 4.399993, 17.970669], [4.656426, 2.637496, 16.27006], [6.09963, 11.097481, 19.500442], [5.843344, 1.227498, 17.970669], [6.09963, 11.097481, 16.27006], [1.095673, 6.867488, 19.500442], [1.753204, 8.629985, 17.970669], [1.095673, 6.867488, 16.27006], [1.62506, 3.694994, 19.500442], [2.282591, 5.457491, 17.970669], [1.62506, 3.694994, 16.27006], [2.154447, 0.522499, 19.500442], [2.811978, 2.284996, 17.970669], [2.154447, 0.522499, 16.27006], [9.130995, 10.039983, 19.500442], [0.31, 0.17, 17.970669], [9.130995, 10.039983, 16.27006]]}, "relaxed": {"symbols": ["Mo", "O", "Mo", "O", "O", "O", "O", "O", "Mo", "O", "Mo", "O", "O", "O", "O", "O", "Mo", "O", "Mo", "O", "O", "O", "O", "O", "Mo", "O", "Mo", "O", "O", "O", "O", "O", "Mo", "O", "Mo", "O", "O", "O", "O", "O", "Mo", "O", "Mo", "O", "O", "O", "O", "O", "Mo", "O", "Mo", "O", "O", "O", "O", "O", "S", "W", "Se", "S", "W", "Se", "S", "W", "Se", "S", "W", "Se", "S", "W", "Se", "S", "W", "Se", "S", "W", "Se", "S", "W", "Se", "S", "W", "Se", "S", "W", "Se", "S", "W", "Se"], "cell": [[8.564709, 0.0, 0.0], [0.913817, 11.63248, 0.0], [0.0, 0.0, 26.526961]], "positions": [[3.631536, 7.410712, 8.693367], [4.099196, 9.197117, 9.254181], [7.395017, 7.652007, 11.636237], [5.204814, 6.676159, 8.919959], [6.898394, 5.870267, 11.094925], [3.486121, 7.473198, 7.035259], [5.815783, 8.393051, 11.43837], [7.570301, 7.585571, 13.300482], [7.170768, 5.752671, 8.694248], [7.639746, 7.536846, 9.265685], [2.363843, 5.986813, 11.646534], [8.743504, 5.015778, 8.916917], [1.870344, 4.208317, 11.090786], [7.026581, 5.827089, 7.036473], [0.787631, 6.728732, 11.423075], [2.493417, 5.912826, 13.314951], [2.144793, 4.09393, 8.687019], [2.613375, 5.876411, 9.261002], [5.892706, 4.324247, 11.639801], [3.717367, 3.356352, 8.907277], [5.408059, 2.550251, 11.067369], [1.99927, 4.170589, 7.029477], [4.315507, 5.07033, 11.423832], [6.003974, 4.231731, 13.307587], [5.684304, 2.43313, 8.677104], [6.152306, 4.216356, 9.251645], [0.867963, 2.660991, 11.631989], [7.255949, 1.694672, 8.897739], [0.386116, 0.89114, 11.044566], [5.538612, 2.512138, 7.019456], [7.852085, 3.404841, 11.435901], [0.99964, 2.545858, 13.297066], [0.660776, 0.769199, 8.675865], [1.127767, 2.555892, 9.243486], [4.411348, 1.005849, 11.627074], [3.14529, 11.661385, 8.894479], [4.847029, 10.865375, 11.048284], [0.510521, 0.843369, 7.018085], [2.829792, 1.741881, 11.421269], [4.555434, 0.928654, 13.293722], [5.117022, 10.736014, 8.679207], [4.666988, 0.89296, 9.229977], [8.865632, 10.987288, 11.624021], [6.688247, 9.996861, 8.900792], [8.390313, 9.204269, 11.080245], [4.962276, 10.792556, 7.021206], [6.37019, 0.087301, 11.408482], [9.0198, 10.970901, 13.290658], [8.657544, 9.071619, 8.686406], [9.121456, 10.860129, 9.2343], [3.848291, 9.325237, 11.623298], [1.66543, 8.336234, 8.914446], [3.362614, 7.539188, 11.096713], [8.5079, 9.121485, 7.028132], [2.265716, 10.062154, 11.430761], [4.035954, 9.30559, 13.286025], [6.589519, 7.832363, 19.502659], [7.248746, 9.585819, 17.970537], [6.577224, 7.829192, 16.28283], [7.121831, 4.64807, 19.484796], [7.781188, 6.414241, 17.973637], [7.126869, 4.66954, 16.262894], [7.645699, 1.485167, 19.468103], [8.314406, 3.239822, 17.948825], [7.649918, 1.485257, 16.240135], [3.557454, 8.897001, 19.501095], [4.21887, 10.644058, 17.957064], [3.54738, 8.874564, 16.286598], [4.0892, 5.703895, 19.493677], [4.746967, 7.468252, 17.982618], [4.091965, 5.722464, 16.266601], [4.616478, 2.537967, 19.470277], [5.283291, 4.29753, 17.955998], [4.620175, 2.55086, 16.244842], [6.056564, 11.014279, 19.480532], [5.808554, 1.125508, 17.941003], [6.060499, 10.989643, 16.253686], [1.055922, 6.765683, 19.500352], [1.71425, 8.525145, 17.982424], [1.052314, 6.777701, 16.272688], [1.58768, 3.592873, 19.476694], [2.250423, 5.357078, 17.964464], [1.591522, 3.614564, 16.254859], [2.111374, 0.434317, 19.471419], [2.779025, 2.183239, 17.942426], [2.11577, 0.421241, 16.242437], [9.088788, 9.9579, 19.492373], [0.274437, 0.068015, 17.946178], [9.088992, 9.926859, 16.272512]]}}, "notes_on_the_results": {"warnings": ["Whatever its alignment is said to be, the junction has next to no gap, by HSE06's or r²SCAN's edges or at the k-points of the strained stack. Electrons can then cross between the sheets, which the stack's coarse k-mesh counts badly, so the dipole, the barriers and the type of alignment are unreliable."], "why_null": "Values of alignment, barriers_from_first_into_second_eV and rise_of_second_sheet_by_the_dipole_eV that aren't known to be sound are left out."}, "run_times": ["relaxation in r²SCAN+rVV10, in our DFT code (89 atoms): 417 s on 16 vCPUs (Intel Xeon).", "single point in r²SCAN+rVV10, in our DFT code (89 atoms): 151 s on 16 vCPUs (Intel Xeon).", "single point in r²SCAN+rVV10, in our DFT code, 2 runs (33 to 56 atoms): 73 to 196 s each on 8 vCPUs (Intel Xeon)."]}